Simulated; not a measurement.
{"formula": "YPd2ZnGa2", "space_group": "P-3m1", "property": "electric field gradients and quadrupole couplings", "method": {"name": "r²SCAN", "program": "dft", "known_error": "In our tests on 74 crystals, 83 quadrupole couplings of various elements lay typically 10% from the measured ones, and within 25% four times in five, though small ones can be far off."}, "notes": ["The gradients are for atoms at rest. Vzz is the tensor's principal value of largest size. A coupling is the size of eQVzz/h, for the isotope's tabulated quadrupole moment Q (Stone, IAEA, INDC(NDS)-0833, 2021)."], "caution": "Some of these results are doubtful; see the notes after them.", "structure": {"cell": {"a": 4.264, "c": 6.698}, "sites": [["Y", "1a", 0, 0, 0], ["Pd", "2d", "1/3", "2/3", 0.3446], ["Zn", "1b", 0, 0, 0.5], ["Ga", "2d", "1/3", "2/3", 0.7352]], "relaxed_in": "r²SCAN", "starting_structure": "a calculated one from the Alexandria database"}, "values": {"sites": {"Y": {"Vzz_1e21_V_per_m2": -0.43, "asymmetry": 0.0}, "Pd": {"Vzz_1e21_V_per_m2": null}, "Zn": {"Vzz_1e21_V_per_m2": 4.15, "asymmetry": 0.0, "isotope": "67Zn", "quadrupole_coupling_size_MHz": 12.2, "highest_NQR_line_MHz": 3.67}, "Ga": {"Vzz_1e21_V_per_m2": 1.75, "asymmetry": 0.0, "Vzz_axis": "along c (towards a neighbouring Pd)", "isotope": "69Ga", "quadrupole_coupling_size_MHz": 7.23, "highest_NQR_line_MHz": 3.62}}}, "ground_state": {"method": "r²SCAN", "program": "dft", "energy_above_hull_meV_per_atom": 57, "magnetic_order": "none"}, "notes_on_the_results": {"notes": ["In 10²¹ V/m², Vzz comes out as +0.73 (asymmetry 0.00) at Pd. That isn't given as a value, since it changes much with the k-points.", "By Löwdin's projections, Ga's p orbital along the axis of Vzz holds 0.84 electrons, and the two across it 0.87 each on average. These counts move charge from anions to cations, so they compare only between sites with like neighbours, and to about 0.03 electron. In our tests an imbalance of under 0.2 electron followed the gradient poorly.", "At Y and Zn, a coarser mesh of k-points may change the gradient by up to a quarter, or by 0.04 × 10²¹ V/m² where it is small."]}, "run_times": {"this_property": ["r²SCAN single point with electric field gradients (6 atoms, 4,356 k-points): 12 s on 16 vCPUs (AMD EPYC).", "r²SCAN single point with electric field gradients (6 atoms, 2,250 k-points): 33 s on 4 vCPUs (AMD EPYC).", "r²SCAN single point (6 atoms, 972 k-points): 20 s on 4 vCPUs (AMD EPYC).", "Together these used 6.7 vCPU-minutes."]}}